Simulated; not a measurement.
{"subject": "A step of wet etching: the Si–H bond of SiH₂(GeH₃)–H, attacked in water by F⁻, with 3 further water molecules", "context": "The cluster is a free molecule that stands for one site of SiGe, with no lattice to hold it. The etchant is met in ammonium fluoride and buffered HF. Clusters and etchants are crossed systematically, so this needn't be a workable etch, and one step's rate isn't a film's etch rate.", "cluster_smiles": "[GeH3][SiH2:1][H:2]", "etchant_smiles": "[F-:3]", "numbered_atoms": "1 is the centre, 2 leaves it, and 3 or an atom like it attacks. Protons on N, O, S and halogens are free to move, so the names are of the starting forms.", "total_charge": -1, "method": {"search": "A learned potential (OrbMol-v2), with a correction for the solvent that we fitted to DFT, searched at random for the complexes, intermediates and saddles, with protons passing directly or by way of the other molecules. It kept only paths on which the named etchant breaks the named bond, though a water may bind the centre too, and which leave the cluster's other bonds whole. So an attack by another of the molecules, on another bond or on a capping group may be faster. Most of that search ran on a quicker network that we taught to copy the potential, which then refined the lowest. All structures are closed shells, so no path by way of radicals, or of the solid's own electrons and holes, was searched.", "structures_and_vibrations": "B3LYP-D4 in PySCF, in a C-PCM continuum of water with SMD's radii (but at least 2 Å for metals), then converged the lowest candidates, followed each saddle downhill to both its ends by relaxations in short steps, and gave the vibrations, by differences of its forces. Its basis is def2-SVP on H to F, and def2-TZVP on heavier atoms without the main groups' f functions, with diffuse functions on N, chalcogens and halogens. Every structure, vibration and energy here is from DFT or beyond. ", "energies": "Final energies are single points by PySCF, in the def2-TZVPD basis with density fitting, in SMD's continuum of water at 25 °C, with SMD18's radii for Br and I and at least 2 Å for each metal. Elements past Kr have def2's scalar-relativistic core potentials, and there is no other relativity, no spin–orbit coupling and no counterpoise correction. The second continuum is C-PCM, with 1.2 times the van der Waals radii (1.32 Å for H, and at least 2.4 Å for metals) and no surface tensions. The values in a vacuum are on the same structures. There most ions with two or more negative charges don't bind their last electrons, which only the basis holds in. CCSD(T) is a composite estimate of its basis limit in a vacuum, with ωB97M-V's solvation energy added: Hartree–Fock in quadruple zeta, MP2's correlation extrapolated from triple and quadruple zeta (both by PySCF), and Psi4's DLPNO-CCSD(T) less its local MP2 in triple zeta, with its normal cut-offs, but for a tight one on pairs and looser ones on triples. The bases are jun-cc-pV(n+d)Z for H, B to F and Al to Cl, cc-pwCVnZ for the d block, and aug-cc-pwCVnZ less its highest diffuse shell for the heavier p block, with core potentials from Cu on. The d block's outer cores and the heavier p block's d shells are correlated, and other cores are frozen. On 14 small reactions of ours, the local approximation was 0.014 eV (0.6% of their mean size) from canonical CCSD(T) on average, and at most 0.04 eV (3%), and bound every complex a little too weakly.", "charges_and_bond_orders": "Charges, Wiberg's bond orders (both in intrinsic atomic orbitals) and frontier levels are ωB97M-V's in SMD. Atoms are numbered by their lines in that point's own structure, and angles are in degrees.", "free_energies": "A free energy adds to each method's energy the zero-point and thermal terms of a rigid rotor and harmonic oscillator, with Grimme's free-rotor entropy for soft modes, at 1 mol/L. Each state is the lowest arrangement that was found for it, with no symmetry number or entropy of conformers, so values are for one bond. Changes of conformer and of hydrogen bonds, the moves of protons away from an intermediate's centre or within the reactants' and products' complexes, and a metal's uptake of water are all taken to be fast.", "barriers_and_rates": "The barrier is the largest rise in free energy along the path, from the separate reactants, their complex, or any intermediate that is reached before that rise's top. B3LYP-D4, with estimated thermal terms, judges which minima off the path are so reached. But where such a minimum seemed deep enough to raise the barrier, and its way in lay within about 30 kJ/mol of that top, ωB97M-V at 25 °C settles it for all methods. Every method's barrier is along the path that is lowest by ωB97M-V, which needn't be its own lowest. Rates are Eyring's, with no tunnelling or recrossing. The continuum is that of pure water at 25 °C at every temperature, which is a rough stand-in for a hot or concentrated bath, and its own entropy is counted in the energy. Bringing molecules together costs a gas's entropy here, so a barrier from the separate reactants probably grows too fast with temperature, by roughly 15 kJ/mol in 100 K, and these rates give no reliable activation energy."}, "known_errors": "These calculations missed their check against measurements, in every method. On 31 measured rates of molecules in water, ωB97M-V's barriers are 13 kJ/mol (17%) off on average, which is over a hundredfold in rate. It orders 49 of 53 clearly different pairs of molecules' rates rightly, but its differences are about as far off as the measured ones are large. Against 19 etch rates of Si, Ge and their compounds, each taken as one site's barrier, it's 27 kJ/mol (30%) off, and orders only 16 of 21 clear pairs rightly, so it doesn't predict selectivities. Its 22 activation energies are 30 kJ/mol (51%) too low on average. No molecule tested an oxidation, fluoride's attack on Si, or any bond of Si or Ge but Si–O, and nothing tested HfO₂, ZrO₂, a low-k film or any III–V compound but AlN. For Si–Si and Si–H bonds, ωB97M-V's barriers are 4 kJ/mol (5%) off on average against five etch rates of silicon, in baths with no oxidant. In our own tests, three new searches in place of the one, with an earlier and less thorough way of following them up, moved 102 barriers by 4 kJ/mol (6%) on average, 13 of them by over 10, and by at most 26. Converging and vibrating the structures again in a triple-zeta basis on every atom moved 21 smaller cases' barriers by 1.2 kJ/mol (1.4%) on average, and by at most 4. The forces leave out the grid's response. Adding it, on a finer grid, moved 34 structures' free energies by 0.3 kJ/mol on average (0.4% of a typical barrier), and by at most 3.", "separate_reactants": {"about": "The zero of every level is the cluster alone at 1 mol/L, and the etchant together with its waters at 1 mol/L, each in the continuum.", "cluster": {"centre": "Si1", "centre's_charge": 0.43, "centre's_neighbours": [{"atoms": "Si1–H3", "group": "H, which leaves", "length_ang": 1.486, "bond_order": 0.96, "charge": -0.13}, {"atoms": "Si1–Ge2", "group": "GeH₃", "length_ang": 2.39, "bond_order": 1.01, "charge": 0.23, "angle_from_the_leaving_atom": 110}, {"atoms": "Si1–H4", "group": "H", "length_ang": 1.486, "bond_order": 0.96, "charge": -0.13, "angle_from_the_leaving_atom": 109}, {"atoms": "Si1–H5", "group": "H", "length_ang": 1.486, "bond_order": 0.96, "charge": -0.13, "angle_from_the_leaving_atom": 109}], "highest_filled_eV": -10.049, "lowest_empty_eV": 1.314}, "etchant_with_its_waters": {"molecules": "F⁻ + 3 H₂O", "highest_filled_eV": -11.043, "imaginary_modes_counted_as_real_per_cm": ["44i"]}}, "mechanism": "associative: the centre takes a new group, and the bond breaks afterwards", "lowest_path_found": [{"point": "the reactants' complex", "molecules": "GeSiH₆ + F⁻ + 3 H₂O", "free_energy_at_25_C_kJ_per_mol": {"ωB97M-V": 34.2, "PBE0-D3(BJ)": 34.3, "r²SCAN-D4": 33.3, "LC-ωPBE-D3(BJ)": 34.6, "CCSD(T)": 36.3, "ωB97M-V in C-PCM": 42.3}, "energy_without_thermal_terms_by_ωB97M-V_kJ_per_mol": -19.2, "centre": "Si2", "centre's_charge": 0.42, "centre's_neighbours": [{"atoms": "Si2–H3", "group": "H, which leaves", "length_ang": 1.487, "bond_order": 0.96, "charge": -0.13}, {"atoms": "Si2–Ge1", "group": "GeH₃", "length_ang": 2.389, "bond_order": 1.01, "charge": 0.22, "angle_from_the_leaving_atom": 110}, {"atoms": "Si2–H11", "group": "H", "length_ang": 1.483, "bond_order": 0.96, "charge": -0.13, "angle_from_the_leaving_atom": 109}, {"atoms": "Si2–H12", "group": "H", "length_ang": 1.487, "bond_order": 0.96, "charge": -0.13, "angle_from_the_leaving_atom": 108}], "imaginary_modes_counted_as_real_per_cm": ["10i"]}, {"point": "saddle 1", "what": "Between the two ends of its descents, Si2–F4 forms.", "unstable_mode_per_cm": "114i", "that_mode_mostly_changes": ["Si2–F4"], "free_energy_at_25_C_kJ_per_mol": {"ωB97M-V": 55.0, "PBE0-D3(BJ)": 57.4, "r²SCAN-D4": 53.0, "LC-ωPBE-D3(BJ)": 63.8, "CCSD(T)": 59.0, "ωB97M-V in C-PCM": 47.1}, "energy_without_thermal_terms_by_ωB97M-V_kJ_per_mol": -6.1, "centre": "Si2", "centre's_charge": 0.59, "centre's_neighbours": [{"atoms": "Si2–H3", "group": "H, which leaves", "length_ang": 1.481, "bond_order": 0.94, "charge": -0.16}, {"atoms": "Si2–Ge1", "group": "GeH₃", "length_ang": 2.45, "bond_order": 0.89, "charge": 0.1, "angle_from_the_leaving_atom": 99}, {"atoms": "Si2–F4", "group": "F", "length_ang": 2.167, "bond_order": 0.18, "charge": -0.68, "hydrogen_bonds_accepted": 2, "angle_from_the_leaving_atom": 81}, {"atoms": "Si2–H11", "group": "H", "length_ang": 1.482, "bond_order": 0.93, "charge": -0.16, "angle_from_the_leaving_atom": 118}, {"atoms": "Si2–H12", "group": "H", "length_ang": 1.482, "bond_order": 0.94, "charge": -0.16, "angle_from_the_leaving_atom": 118}]}, {"point": "intermediate 1", "what": "an adduct", "molecules": "GeSiH₆F⁻ + 3 H₂O", "free_energy_at_25_C_kJ_per_mol": {"ωB97M-V": 45.3, "PBE0-D3(BJ)": 48.3, "r²SCAN-D4": 44.0, "LC-ωPBE-D3(BJ)": 57.9, "CCSD(T)": 47.5, "ωB97M-V in C-PCM": 36.5}, "energy_without_thermal_terms_by_ωB97M-V_kJ_per_mol": -14.0, "centre": "Si2", "centre's_charge": 0.69, "centre's_neighbours": [{"atoms": "Si2–H3", "group": "H, which leaves", "length_ang": 1.487, "bond_order": 0.91, "charge": -0.18}, {"atoms": "Si2–Ge1", "group": "GeH₃", "length_ang": 2.512, "bond_order": 0.8, "charge": 0.03, "angle_from_the_leaving_atom": 93}, {"atoms": "Si2–F4", "group": "F", "length_ang": 1.898, "bond_order": 0.29, "charge": -0.65, "hydrogen_bonds_accepted": 2, "angle_from_the_leaving_atom": 87}, {"atoms": "Si2–H11", "group": "H", "length_ang": 1.487, "bond_order": 0.91, "charge": -0.18, "angle_from_the_leaving_atom": 120}, {"atoms": "Si2–H12", "group": "H", "length_ang": 1.487, "bond_order": 0.91, "charge": -0.18, "angle_from_the_leaving_atom": 119}]}, {"point": "saddle 2", "what": "Between the two ends of its descents, Si2–H3 breaks and H13 moves from O5 to H3.", "unstable_mode_per_cm": "542i", "that_mode_mostly_changes": ["O5–H13", "Si2–H3"], "free_energy_at_25_C_kJ_per_mol": {"ωB97M-V": 115.9, "PBE0-D3(BJ)": 108.7, "r²SCAN-D4": 98.6, "LC-ωPBE-D3(BJ)": 120.2, "CCSD(T)": 124.5, "ωB97M-V in C-PCM": 112.5}, "energy_without_thermal_terms_by_ωB97M-V_kJ_per_mol": 63.0, "centre": "Si2", "centre's_charge": 0.85, "centre's_neighbours": [{"atoms": "Si2–H3", "group": "H₂, which leaves", "length_ang": 2.033, "bond_order": 0.21, "charge": -0.24}, {"atoms": "Si2–Ge1", "group": "GeH₃", "length_ang": 2.387, "bond_order": 0.97, "charge": 0.19, "angle_from_the_leaving_atom": 81}, {"atoms": "Si2–F4", "group": "F", "length_ang": 1.685, "bond_order": 0.5, "charge": -0.64, "hydrogen_bonds_accepted": 0, "angle_from_the_leaving_atom": 176}, {"atoms": "Si2–H11", "group": "H", "length_ang": 1.479, "bond_order": 0.92, "charge": -0.17, "angle_from_the_leaving_atom": 81}, {"atoms": "Si2–H12", "group": "H", "length_ang": 1.481, "bond_order": 0.91, "charge": -0.16, "angle_from_the_leaving_atom": 77}], "other_changing_bonds": [{"atoms": "H3–H13", "length_ang": 0.918, "bond_order": 0.58}, {"atoms": "O5–H13", "length_ang": 1.398, "bond_order": 0.29}]}, {"point": "the products' complex", "molecules": "GeSiH₆OF⁻ + H₂ + 2 H₂O", "free_energy_at_25_C_kJ_per_mol": {"ωB97M-V": -22.6, "PBE0-D3(BJ)": -10.9, "r²SCAN-D4": -25.8, "LC-ωPBE-D3(BJ)": -5.4, "CCSD(T)": -23.1, "ωB97M-V in C-PCM": -33.4}, "energy_without_thermal_terms_by_ωB97M-V_kJ_per_mol": -62.5, "centre": "Si2", "centre's_charge": 1.12, "centre's_neighbours": [{"atoms": "Si2–H3", "group": "H₂, which leaves", "length_ang": 3.554, "bond_order": 0, "charge": 0.0}, {"atoms": "Si2–Ge1", "group": "GeH₃", "length_ang": 2.56, "bond_order": 0.72, "charge": -0.05}, {"atoms": "Si2–F4", "group": "F", "length_ang": 1.765, "bond_order": 0.4, "charge": -0.65, "hydrogen_bonds_accepted": 1}, {"atoms": "Si2–O7", "group": "OH", "length_ang": 1.705, "bond_order": 0.67, "charge": -0.88, "hydrogen_bonds_accepted": 1}, {"atoms": "Si2–H11", "group": "H", "length_ang": 1.49, "bond_order": 0.85, "charge": -0.22}, {"atoms": "Si2–H12", "group": "H", "length_ang": 1.489, "bond_order": 0.85, "charge": -0.23}]}], "barrier": {"at_25_C_kJ_per_mol": {"ωB97M-V": 115.9, "PBE0-D3(BJ)": 108.7, "r²SCAN-D4": 98.6, "LC-ωPBE-D3(BJ)": 120.2, "CCSD(T)": 124.5, "ωB97M-V in C-PCM": 112.5}, "range_over_the_methods_kJ_per_mol": 25.9, "that_range_as_percent_of_ωB97M-V's_barrier": 22, "by_ωB97M-V_it_runs": "from the separate reactants to saddle 2", "its_parts_by_ωB97M-V_kJ_per_mol": {"energy_in_a_vacuum": 6.6, "the_continuum": 56.4, "zero_point_energy": 0.5, "thermal_enthalpy": -2.1, "minus_T_times_entropy": 54.4}, "the_same_rise_by_the_structures'_B3LYP-D4_kJ_per_mol": 125.6}, "rates": [{"celsius": 25, "barrier_by_ωB97M-V_kJ_per_mol": 115.9, "log10_of_the_rate_per_second_with_1_mol_per_L_of_etchant": {"ωB97M-V": -7.5, "PBE0-D3(BJ)": -6.2, "r²SCAN-D4": -4.5, "LC-ωPBE-D3(BJ)": -8.3, "CCSD(T)": -9.0, "ωB97M-V in C-PCM": -6.9}, "log10_of_the_dilute_rate_constant_from_the_separate_reactants_by_ωB97M-V_L_per_mol_s": -7.5}, {"celsius": 80, "barrier_by_ωB97M-V_kJ_per_mol": 125.8, "log10_of_the_rate_per_second_with_1_mol_per_L_of_etchant": {"ωB97M-V": -5.7, "PBE0-D3(BJ)": -4.7, "r²SCAN-D4": -3.2, "LC-ωPBE-D3(BJ)": -6.4, "CCSD(T)": -7.0, "ωB97M-V in C-PCM": -5.2}}], "net_reaction": {"about": "That bond's reaction with the neutral reagent, between separate molecules in the continuum with no explicit water, each at 1 mol/L but for water, which is pure. Against eight measured equilibria, ωB97M-V's net reactions are 28 kJ/mol (109%) too favourable for the four in which HF replaces a borate's OH, and 6 (47%) off on average for the rest. Against the NBS tables (Wagman et al., J. Phys. Chem. Ref. Data 11, Suppl. 2, 1982), ωB97M-V in SMD hydrates a lone HF 14 kJ/mol (43%) too weakly, and a water 4 kJ/mol (16%) too strongly, which by itself makes the side with HF too high.", "smiles": "F + [SiH3][GeH3] >> F[SiH2][GeH3] + [H][H]", "free_energy_at_25_C_kJ_per_mol": {"ωB97M-V": -81.6, "PBE0-D3(BJ)": -72.0, "r²SCAN-D4": -86.2, "LC-ωPBE-D3(BJ)": -76.4, "CCSD(T)": -80.3, "ωB97M-V in C-PCM": -85.2}, "energy_without_thermal_terms_by_ωB97M-V_kJ_per_mol": -78.8}, "starts_in_the_search": 10134, "series": ["Si–H, with H or GeH₃ on the centre, in which what changes is the number of GeH₃ groups on the centre", "Si(GeH₃)–H, with H or OH on the centre, in which what changes is the number of OH groups on the centre", "Si(GeH₃)–H, with H or F on the centre, in which what changes is the number of F groups on the centre", "SiH₂(GeH₃)–H with each etchant"], "structures_ang": {"the separate cluster": ["Si -0.064 -1.006 -0.659", "Ge 0.063 0.990 0.649", "H -1.444 -1.201 -1.174", "H 0.865 -0.924 -1.816", "H 0.305 -2.189 0.162", "H -0.323 2.220 -0.197", "H 1.495 1.201 1.182", "H -0.896 0.911 1.854"], "the reactants' complex": ["Ge 0.178 -0.100 -1.884", "Si 1.926 1.129 -0.816", "H 3.200 0.365 -0.885", "F -1.039 -0.411 1.872", "O -2.545 -1.924 0.399", "O -1.556 1.980 1.018", "O 1.304 -1.512 1.818", "H 0.037 -1.514 -1.289", "H -1.177 0.623 -1.749", "H 0.488 -0.245 -3.389", "H 1.614 1.405 0.607", "H 2.122 2.426 -1.516", "H -1.962 -1.342 0.964", "H -2.086 -1.965 -0.453", "H -1.517 1.909 0.053", "H -1.343 1.060 1.342", "H 0.415 -1.057 1.844", "H 1.941 -0.825 2.062"], "saddle 1": ["Ge 1.859 2.339 -2.093", "Si 1.089 0.870 -0.290", "H 0.871 1.896 0.756", "F 0.415 -0.429 1.308", "O -2.033 0.148 2.011", "O -0.076 -2.848 0.460", "O -2.802 -2.396 1.052", "H 3.150 3.149 -1.763", "H 0.835 3.431 -2.526", "H 2.209 1.607 -3.424", "H -0.106 0.305 -0.960", "H 2.288 0.007 -0.179", "H -2.323 0.876 1.442", "H -1.087 -0.022 1.749", "H 0.110 -2.852 -0.491", "H 0.160 -1.928 0.763", "H -1.895 -2.666 0.787", "H -2.664 -1.487 1.398"], "intermediate 1": ["Ge 1.347 -2.930 1.986", "Si 0.625 -0.642 1.242", "H 1.999 -0.088 1.363", "F 0.078 1.088 0.686", "O -1.807 2.083 -2.752", "O -2.534 1.468 -0.074", "O 0.749 2.004 -1.739", "H 2.431 -3.643 1.104", "H 1.986 -3.027 3.415", "H 0.227 -4.026 2.062", "H -0.337 -0.498 2.366", "H 0.149 -1.139 -0.077", "H -1.945 1.328 -3.344", "H -0.855 2.030 -2.489", "H -1.624 1.319 0.261", "H -2.395 1.673 -1.024", "H 1.342 1.355 -2.149", "H 0.564 1.646 -0.838"], "saddle 2": ["Ge 0.401 0.688 -1.847", "Si -1.271 1.683 -0.464", "H 0.132 1.295 0.956", "F -2.444 2.099 -1.600", "O 0.484 -0.875 1.684", "O 2.741 -1.541 0.465", "O -1.591 -2.250 0.782", "H 0.526 -0.824 -1.567", "H 1.782 1.328 -1.593", "H 0.071 0.858 -3.349", "H -2.073 0.793 0.403", "H -0.977 3.019 0.102", "H 0.256 0.435 1.254", "H -2.216 -1.576 0.479", "H 1.898 -1.291 0.953", "H 2.555 -1.313 -0.458", "H -0.815 -1.724 1.150", "H 0.539 -0.804 2.649"], "the products' complex": ["Ge 0.989 -0.875 -2.532", "Si 1.310 -0.419 -0.033", "H -2.130 -0.713 -0.880", "F 1.566 -0.147 1.691", "O -1.648 1.772 1.448", "O -0.448 0.277 3.512", "O 0.546 1.104 -0.092", "H 1.616 -2.268 -2.901", "H 1.672 0.059 -3.597", "H -0.455 -1.017 -3.136", "H 2.782 -0.542 -0.227", "H 0.520 -1.645 0.272", "H -0.875 1.537 0.880", "H -2.395 1.298 1.051", "H 0.320 0.058 2.945", "H -1.002 0.818 2.909", "H -2.651 -0.675 -0.326", "H 0.284 1.378 -0.982"]}, "run_times": ["search by a learned potential (OrbMol-v2) plus a model of solvation, 2 runs (10 to 18 atoms): 170 to 1,060 s each on 16 vCPUs (AMD EPYC, Intel Xeon).", "convergence of saddles, with the descents to their ends, by B3LYP-D4 in C-PCM water, in PySCF, 2 runs (18 atoms): 472 to 573 s each on 4 vCPUs (AMD EPYC).", "relaxation of the lowest candidates by B3LYP-D4 in C-PCM water, in PySCF, 8 runs (2 to 18 atoms): 12 to 473 s each on 4 vCPUs (AMD EPYC, Intel Xeon).", "vibrations by B3LYP-D4 in C-PCM water, in PySCF, 5 runs (18 atoms): 175 to 292 s each on 16 vCPUs (AMD EPYC, Intel Xeon).", "search by a learned potential (OrbMol-v2) plus a model of solvation, 4 runs (2 to 8 atoms): 11 to 27 s each on 4 vCPUs (AMD EPYC).", "vibrations by B3LYP-D4 in C-PCM water, in PySCF, 5 runs (2 to 10 atoms): 4 to 75 s each on 4 vCPUs (AMD EPYC, Intel Xeon).", "def2-TZVPD single points in PySCF, in four functionals in SMD water, and in ωB97M-V also in C-PCM and a vacuum, 10 runs (2 to 18 atoms): 5 to 277 s each on 4 vCPUs (AMD EPYC, Intel Xeon)."]}